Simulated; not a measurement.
{"formula": "Mn5GaSe8", "space_group": "F-43m", "property": "orbital make-up of the electronic states", "method": {"name": "r²SCAN, with Löwdin's projections of the states", "program": "our DFT code", "known_error": "In our tests on 61 crystals, our DFT code and VASP agreed within 0.05 eV on a centre and 1 point on a share nine times in ten, but another choice of orbitals often changes a share by 10 to 60% of itself, and typically moves a centre by 0.1 eV, or by 0.3 for an early metal's d and 0.7 for a metal's p."}, "notes": ["Our DFT code projects the states on free atoms' orbitals, made orthogonal by Löwdin's method, and our own script averages over energy, so counts and shares are approximate.", "A shell's centre is the mean energy of the middle 80% of its filled states, over all its element's atoms, and its marks are the means around their 10% and 90% points. Its count includes its share of the bonds, so a formally empty shell has one too.", "Energies are from the Fermi level, and states are counted down to −12 eV, or −17 for Ga 4s, Ga 4p and Se 4p. A shell may have gaps between its marks, so its centre is a mean and needn't be a level. Weight in a distant band can pull a mark far out, and the centre too.", "Densities of states are of both spins, and are converged to about 5%, except beside narrow peaks and in dips. Those at the Fermi level are averaged over about 0.1 eV, so beside a steep edge they take in its tail.", "The rest of the states lies in shells that aren't named, such as most elements' outer s, or in no orbital, as between the atoms. Most metals' empty p shells aren't projected on, so their neighbours' counts and shares take in part of that weight.", "These states are calculated without spin–orbit coupling, which would split Se 4p.", "The remaining notes are on the crystal's structure and ground state.", "Without a U, r²SCAN can turn an insulating sulfide or selenide with moments into a metal, as r²SCAN did GaV₄S₈ in our tests, though most such metals had no gap in HSE06 either.", "r²SCAN can give a metal moments that are too large, or that the real one lacks, and can choose the wrong order.", "r²SCAN's large moments on Mn made several metals' volumes over 5% too large in our tests."], "caution": "The crystal's structure or ground state is in some doubt; see the notes after the results.", "structure": {"cell": {"a": 10.746}, "sites": [["Mn", "4a", 0, 0, 0], ["Mn", "16e", 0.6279, 0.6279, 0.6279], ["Ga", "4c", 0.25, 0.25, 0.25], ["Se", "16e", 0.3824, 0.3824, 0.3824], ["Se", "16e", 0.8667, 0.8667, 0.8667]], "relaxed_in": "r²SCAN", "starting_structure": "a calculated one from the Alexandria database"}, "values": {"filled_shells": {"Mn 3d": {"electrons_per_atom": 5.3, "centre_eV": -3.21, "lower_mark_eV": -4.5, "upper_mark_eV": -1.2}, "Ga 4s": {"electrons_per_atom": 1.1, "centre_eV": -7.76, "lower_mark_eV": -13.9, "upper_mark_eV": -4.0}, "Ga 4p": {"electrons_per_atom": 1.7, "centre_eV": null, "lower_mark_eV": null, "upper_mark_eV": -1.8}, "Se 4p": {"electrons_per_atom": 4.8, "centre_eV": -3.12, "lower_mark_eV": -5.2, "upper_mark_eV": -1.0}}, "states_at_the_fermi_level_per_eV_per_atom": 0.32, "mean_states_per_eV_per_atom_in_ranges_from_the_fermi_level": {"−1.5 to 0 eV": 0.48, "−0.3 to 0 eV": 0.36, "0 to 0.3 eV": 0.33, "0 to 1.5 eV": 0.21}, "shares_at_the_fermi_level_percent": {"Se 4p": 64, "Mn 3d": 31, "Ga 4p": 1, "the rest": 4}, "states_at_the_fermi_level_per_eV_per_atom_of_its_element": {"Mn 3d": 0.27, "Ga 4s": 0.018, "Ga 4p": 0.028, "Se 4p": 0.36}}, "ground_state": {"method": "r²SCAN", "program": "our DFT code", "energy_above_hull_meV_per_atom": 32, "magnetic_order": "ferrimagnetic"}, "notes_on_the_results": {"notes": ["Part of Ga 4p lies far down, among the s bands, which pull its lower mark down to −13.4 eV, and can pull its centre too, which comes out at −6.40 eV, so neither is given as a value.", "Within 1.5 eV of the Fermi level the density of states, per eV and atom and averaged over about 0.1 eV, is highest (0.68) at −0.65 eV. Within 1.5 eV of the Fermi level it is lowest (0.046) at +0.80 eV.", "The remaining notes are on the crystal's structure and ground state.", "The Mn ions lie on a symmetry axis and, by a rough count from the net moment, may have their d level partly filled, and no run started from a Jahn–Teller distortion that alternates from ion to ion. So r²SCAN could have missed a gap that needs such a distortion, or an order of the orbitals or charges."]}, "run_times": {"this_property": ["Our DFT code, r²SCAN single point with density of states (14 atoms, 6×6×6 k-mesh, 11×11×11 k-mesh for the density of states, spin-polarised): 58 s on 16 vCPUs (AMD EPYC)."]}}